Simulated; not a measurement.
{"formula": "Sr2Ni5Zn5", "space_group": "Pmmm", "property": "electric field gradients and quadrupole couplings", "method": {"name": "r²SCAN", "program": "our DFT code", "known_error": "In our tests on 74 crystals, 83 quadrupole couplings of various elements lay typically 10% from the measured ones, and within 25% four times in five, though small ones can be far off."}, "notes": ["The gradients are for atoms at rest. Vzz is the tensor's principal value of largest size. A coupling is the size of eQVzz/h, for the isotope's tabulated quadrupole moment Q (Stone, IAEA, INDC(NDS)-0833, 2021). A site's number counts its element's sites in the structure's order."], "caution": "Some of these results are doubtful; see the notes after them.", "structure": {"cell": {"a": 3.912, "b": 5.271, "c": 9.165}, "sites": [["Sr", "1a", 0, 0, 0], ["Sr", "1g", 0, 0.5, 0.5], ["Ni", "1d", 0.5, 0, 0.5], ["Ni", "4v", 0.5, 0.2473, 0.2526], ["Zn", "1f", 0.5, 0.5, 0], ["Zn", "2q", 0, 0, 0.3327], ["Zn", "2r", 0, 0.5, 0.1788]], "relaxed_in": "r²SCAN", "starting_structure": "a calculated one from the Alexandria database"}, "values": {"sites": {"Sr1": {"Vzz_1e21_V_per_m2": 3.14, "asymmetry": 0.51, "isotope": "87Sr", "quadrupole_coupling_size_MHz": 23.2, "highest_NQR_line_MHz": 3.78}, "Sr2": {"Vzz_1e21_V_per_m2": 3.76, "asymmetry": 0.42, "isotope": "87Sr", "quadrupole_coupling_size_MHz": 27.7, "highest_NQR_line_MHz": 4.55}, "Ni1": {"Vzz_1e21_V_per_m2": -1.56, "asymmetry": 0.08, "isotope": "61Ni", "quadrupole_coupling_size_MHz": 6.12, "highest_NQR_line_MHz": 3.06}, "Ni2": {"Vzz_1e21_V_per_m2": -1.84, "asymmetry": 0.64, "isotope": "61Ni", "quadrupole_coupling_size_MHz": 7.22, "highest_NQR_line_MHz": 3.85}, "Zn1": {"Vzz_1e21_V_per_m2": -5.04, "asymmetry": 0.66, "Vzz_axis": "along c", "isotope": "67Zn", "quadrupole_coupling_size_MHz": 14.9, "highest_NQR_line_MHz": 4.17}, "Zn2": {"Vzz_1e21_V_per_m2": -6.84, "asymmetry": 0.18, "Vzz_axis": "along a", "isotope": "67Zn", "quadrupole_coupling_size_MHz": 20.2, "highest_NQR_line_MHz": 6.02}, "Zn3": {"Vzz_1e21_V_per_m2": -5.78, "asymmetry": 0.51, "Vzz_axis": "along a", "isotope": "67Zn", "quadrupole_coupling_size_MHz": 17.1, "highest_NQR_line_MHz": 4.89}}}, "ground_state": {"method": "r²SCAN", "program": "our DFT code", "energy_above_hull_meV_per_atom": 35, "magnetic_order": "none"}, "notes_on_the_results": {"notes": ["The gradient at Ni1 and Ni2 is less sure than the known error says. In our repeats of gradients over 0.3 × 10²¹ V/m² that passed our other checks, our DFT code's and VASP's sizes differed by over a quarter at 17 of 48 sites of Ni and 12 of 44 of Ir, against 4% of all others.", "At Sr1, Sr2, Ni1 and Ni2, a coarser mesh of k-points may change the gradient by up to a quarter, or by 0.04 × 10²¹ V/m² where it is small."]}, "run_times": {"this_property": ["Our DFT code, r²SCAN single point with electric field gradients (12 atoms, 960 k-points): 24 s on 16 vCPUs (AMD EPYC).", "Our DFT code, r²SCAN single point with electric field gradients (12 atoms, 448 k-points): 42 s on 4 vCPUs (AMD EPYC).", "Together these used 9.2 vCPU-minutes."]}}